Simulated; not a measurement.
{"formula": "SrCa2GeO", "space_group": "P4/mmm", "property": "plasma frequency and Fermi velocity", "method": {"name": "r²SCAN", "program": "The DFT code and BoltzTraP2 26.3.1", "known_error": "In our tests on 28 metals, its plasma frequencies missed the measured ones by 13% in the median and were mostly too high, most of all in the magnets Fe and FeSn, at 1.7 and 2.6 times the measured."}, "caution": "Some of these results are doubtful; see the notes after them.", "values": {"plasma_frequency_eV": null, "rms_fermi_velocity_1e5_m_per_s": null, "resistivity_times_mean_free_path_1e-16_ohm_m2": null}, "structure": {"cell": {"a": 4.764, "c": 4.955}, "sites": [["Sr", "1a", 0, 0, 0], ["Ca", "2e", 0, 0.5, 0.5], ["Ge", "1c", 0.5, 0.5, 0], ["O", "1b", 0, 0, 0.5]], "relaxed_in": "r²SCAN", "starting_structure": "a calculated one from the Alexandria database"}, "ground_state": {"method": "r²SCAN", "program": "dft", "energy_above_hull_meV_per_atom": 63, "magnetic_order": "none"}, "notes_on_the_results": {"notes": ["BoltzTraP2 interpolated the bands from 15600 irreducible k-points. The sums over the Fermi surface are at 300 K, without spin–orbit coupling. The plasma frequency is Drude's, unscreened. All electrons are taken to have one mean free path λ, which isn't calculated. Correlations that make electrons heavier are left out. The figures below failed a check, so they are only a guide, and aren't given as values.", "The plasma frequency is 0.29 eV in the ab plane and 0.28 along c, with a root mean square of 0.29. The root-mean-square velocity is 4.08 × 10⁵ m/s. On their own k-mesh, these sums have 0.004 states per eV and atom at the Fermi level.", "The resistivity times λ is 2800 × 10⁻¹⁶ Ω m² in the ab plane and 2400 along c, with a harmonic mean of 2600. A product of over 999 isn't given as a value, since it is only rough, and the k-mesh's noise can make it far too low.", "With under 0.02 states per eV and atom at the Fermi level the sums are unsure, since the k-meshes may miss or misjudge such small pockets of carriers. The valence and conduction bands overlap by next to nothing, if at all, so the number of carriers depends strongly on the temperature.", "These figures aren't quite converged: between the two densest k-meshes that were used, the lowest, the middle and the highest plasma frequency differ by 0.01, 0.01 and 0.01 eV, and their root mean square by 3%.", "The remaining notes are on the crystal's structure and ground state.", "The ground state's bands, in r²SCAN, touch or overlap only slightly, and that functional can close a real gap."]}, "run_times": {"this_property": ["r²SCAN single point with band energies, 8 runs (5 atoms, 392 k-points): from 9 s (bands at 75 k-points) to 15 s (bands at 320 k-points) on 4 vCPUs (AMD EPYC), summing to 95 s.", "r²SCAN single point with band energies, 11 runs (5 atoms, 392 k-points): from 8 s (bands at 448 k-points) to 29 s (bands at 2,571 k-points) on 16 vCPUs (AMD EPYC), summing to 3.1 min.", "BoltzTraP2, band interpolation and Boltzmann transport, 5 runs (5 atoms, 5 bands): from 4 s (75 irreducible k-points) to 71 s (2,835 irreducible k-points) on 4 vCPUs (AMD EPYC), summing to 99 s.", "BoltzTraP2, band interpolation and Boltzmann transport, 2 runs (5 atoms, 5 bands): 6.0 min (7,714 irreducible k-points) and 21 min (15,600 irreducible k-points) on 32 vCPUs.", "Together these used 16 vCPU-hours."]}}